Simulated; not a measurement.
{"formula": "BaO", "space_group": "Fm-3m", "property": "effective masses", "method": {"name": "r²SCAN without spin–orbit coupling or phonons, as the bare bands' conductivity masses, averaged over each edge's carriers at 300 K", "program": "The DFT code and BoltzTraP2 26.3.1", "known_error": "In our tests against HSE06 with spin–orbit coupling, r²SCAN's mean masses were 8% off for the electrons of 12 semiconductors and 13% off for the holes of nine, which were mostly too light."}, "notes": ["The distance to the next band is the least at one k-point, among the states within 0.1 eV of the edge.", "The remaining notes are on the crystal's structure and ground state.", "The gap in r²SCAN is typically 20 to 30% too narrow, by our tests."], "structure": {"cell": {"a": 5.544}, "sites": [["Ba", "4a", 0, 0, 0], ["O", "4b", 0.5, 0.5, 0.5]], "relaxed_in": "r²SCAN", "starting_structure": "a measured one from the Crystallography Open Database"}, "values": {"electron_mass_mₑ": 0.51, "electron_density_of_states_mass_mₑ": 1.2, "effective_density_of_conduction_states_at_300_K_per_cm3": 3.2e+19, "conduction_bottom_at": "X", "distance_to_the_next_conduction_band_eV": 4.11, "hole_mass_mₑ": 1.0, "hole_density_of_states_mass_mₑ": 3.8, "effective_density_of_valence_states_at_300_K_per_cm3": 1.9e+20, "valence_top_at": "X", "distance_to_the_next_valence_band_eV": 0.14}, "measured": ["Measured on BaO (phase not stated): electron mass 0.86 m_e (500 to 700 K, polaron, Hall mobility).", "Measured on BaO (phase not stated): electron mass 0.59 m_e (600 K, Hall mobility)."], "ground_state": {"method": "r²SCAN", "program": "dft", "energy_above_hull_meV_per_atom": 0, "magnetic_order": "none"}, "run_times": {"this_property": ["r²SCAN single point with band energies, 6 runs (2 atoms, 6×6×6 k-mesh): from 1 s (bands at 56 k-points) to 2 s (bands at 320 k-points) on 4 vCPUs (Intel Xeon), summing to 11 s.", "BoltzTraP2, band interpolation and Boltzmann transport (2 atoms, 4 bands, 572 irreducible k-points): 54 s on 4 vCPUs (Intel Xeon).", "Together these used 4.3 vCPU-minutes."]}}